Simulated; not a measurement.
{"film": "amorphous InGaZnO₄ of low density (4.75 g/cm³)", "defect": "one added H", "method": "Plane-wave PAW DFT in VASP 6.6.1, with the potentials In_d, Ga_d_GW, Zn, O and H, at 450 eV, in a periodic amorphous cell of about 72 metal atoms, made self-consistent at the one k-point (¼, ¼, ¼). Each run begins with a rough one in PBEsol, which in a charged cell gives a BRMIX warning, as it starts from neutral atoms. Every run is a single point at a structure that r²SCAN relaxed in our DFT code, in a cell that a learned potential had quenched. A defect's structure is a minimum from a search about one site. It needn't be the lowest there, nor its charge the stable one. The cell has one defect for about 100 O, and a uniform background cancels any charge. Its O are matched to the perfect film's by the least movement, which also names any vacant site, and a distance from the defect is from the nearest of that site and its H. r²SCAN and LAK are meta-GGAs, and HSE06 is a screened hybrid. A shift is a core electron's binding energy, as XPS sees it, less its element's mean in the perfect cell. An initial-state shift has no hole, and is that of the depth of r²SCAN's 1s level, for the metals too. A shift with the hole comes from the cost in total energy of taking an electron from one atom's O 1s, In 3d, Ga 2p or Zn 2p shell and out of the cell, while the valence electrons relax, without spin, and the atoms and the other core electrons are held. That cost less the 1s level's depth is set against its mean over eight O, or two atoms of that metal, drawn at random from the perfect cell, and the difference is added to the initial-state shift. A defect's cell is aligned with the perfect one on the levels of the half of the atoms that lie furthest from the defect. The atoms described are any hydroxyl's O, the nearest metal to any H on metal and, where electrons are trapped, the nearby metal or pair of metals whose spheres gain most s electrons in r²SCAN. Beside an H, those must also match the metals that hold the electrons in our DFT code. If that leaves no O or no metal, the most changed one is added, which is that within 4 Å whose 1s level the defect moves most, up or down. In, Ga and Zn count as bonded to O within 2.65, 2.35 and 2.5 Å, and to H within 2.45, 2.2 and 2.25, and H to O within 1.3.", "film's_making": "The film is modelled by 8 cubic, periodic and stoichiometric cells of 168 atoms, with no surface and no hydrogen of their own. A learned potential cooled each from a melt, at 10 K/ps from 1,900 to 700 K, in a swollen box that it then released, which left it less dense, with wider voids. r²SCAN relaxed the cells to zero pressure, though a cube keeps a shear stress of about 1 GPa, and aged them: it put a vacancy (neutral, and +2) or a proton at each O, or a hydride beside each metal atom, relaxed, undid that and relaxed again, and kept any form that was over 0.04 eV lower with no O–O or metal–metal bond. A wider search can still find lower ones. A sputtered or ALD film isn't made so, and its structure may differ.", "known_errors": "An initial-state shift can have the wrong sign beside a defect: in our first 450 or so defects, r²SCAN's hole added 0.4 to 1.0 eV at a hydroxyl, and took 0.3 to 1.0 eV from a metal with trapped electrons, 0.2 ± 0.1 from a hydride's metal and 0.1 ± 0.2 from an O beside a vacancy. Beside a charged defect that was alone, with no free carriers, the shifts would be roughly 0.2 eV higher for each positive charge and lower for each negative one, which can be 100% of them, and that isn't added. The few drawn atoms leave the zero of the shifts with a hole unsure by about 0.04 eV, or 8% of a shift of 0.5 eV. In five defects' cells, a cutoff of 600 eV or four k-points moved r²SCAN's shifts by at most 0.01 eV, or 2% of their mean size. Between gases, such shifts were within about 5% of those of PySCF with all electrons, though each metal had only two or three gases. No larger cell was tried, and no second code has repeated a film.", "lab_check": "Against hydroxyls' measured O 1s shifts in eight crystalline hydroxides and oxyhydroxides, r²SCAN's were 14% (0.16 eV) off on average, mostly too small, which passes our bar of 25%. LAK's and HSE06's were 12% off. In amorphous InGaZnO₄, ZnGa₂O₄ and ZnAl₂O₄, seven separations of O 1s from a metal's line, less the same in that metal's own oxide, were 92% (0.23 eV) off in r²SCAN, which misses that bar, though the sources themselves scatter by 0.1 to 0.3 eV. The shifts of metal–metal bonds in GaSe and InSe had the right sign and were 33% too small, but are too few for a test. No shift at a vacancy or a hydride was checked.", "series": "XPS shifts: added H atoms in amorphous InGaZnO₄ of low density (4.75 g/cm³)", "cell": {"name": "cell 5, site 150", "atoms_with_no_defect": "In24 Ga24 Zn24 O96", "side_Å": 13.77, "film's_density_g/cm³": 4.75}, "charge": "−1", "hydrogen_is": "a hydroxyl", "atoms_within_4_Å_of_the_defect_or_described_below,_by_their_numbers_in_this_cell,_xyz_in_Å": "H 168: 0.00 0.00 0.00; O 165: -0.47 0.64 0.59; O 150: 0.92 -1.30 -0.86; Ga 34: -1.15 -0.52 1.99; Zn 61: 0.98 1.42 1.85; Ga 28: 0.50 -0.44 -2.44; O 86: -0.56 -2.17 1.53; O 135: 1.24 1.24 -2.29; O 78: -1.28 -0.43 -2.76; Zn 53: -1.70 2.68 0.04; O 121: -0.05 0.42 3.21; In 23: 0.59 -3.31 -0.15; O 124: 2.75 0.68 1.97; In 14: -2.66 -2.29 -0.42; In 17: 2.98 -1.65 -1.30; O 81: -0.10 3.60 -0.94; O 76: -3.01 1.90 -1.12; Ga 45: -2.44 1.05 -2.63; Ga 27: 3.66 1.13 0.46; O 73: -2.00 2.69 1.97; O 97: 0.97 3.39 1.69; Zn 57: 0.22 2.76 -2.85; O 158: 3.86 0.15 -1.02", "about_this_form": ["The perfect film here is a lower form of the cell, to which the search for this defect led, though the drawn atoms are the first form's.", "Its H is bonded as at charge +1, and metals nearby trap the two further electrons. Except in Ga-rich films with no In, such forms nearly always lie over their site's form at +1 in HSE06, even with the Fermi level at the conduction edge.", "The film doesn't go back once this defect is undone, so its changes include a lasting rearrangement."], "atoms": [{"line": "O 1s of atom 165", "is": "a hydroxyl's O", "neighbours_(and_how_many_O_each_metal_has)": "Ga at 1.94 Å (4 O), Zn at 2.07 Å (4 O), Zn at 2.44 Å (5 O); H at 0.990 Å", "from_the_defect_Å": 0.99, "in_the_perfect_film": "Ga at 1.85 Å (4 O), Zn at 1.94 Å (4 O), Zn at 2.00 Å (4 O)", "moved_from_there_Å": 0.21, "initial-state_shift_in_r²SCAN_eV": 1.11, "of_which_the_change_from_the_perfect_film_eV": 1.62, "shift_with_the_hole_eV": {"r²SCAN": 1.52, "LAK": 1.64, "HSE06": 1.54}}, {"line": "In 3d of atom 14", "is": "a metal with a share of the trapped electrons", "neighbours": "O at 2.17 and 2.22 Å; nearest metal Zn at 3.21 Å", "from_the_defect_Å": 3.54, "in_the_perfect_film": "O at 2.04, 2.10, 2.12, 2.16 and 2.21 Å; nearest metal Ga at 2.89 Å", "moved_from_there_Å": 4.75, "s_electrons_gained_in_r²SCAN": 0.37, "initial-state_shift_in_r²SCAN_eV": -0.15, "of_which_the_change_from_the_perfect_film_eV": -0.67, "shift_with_the_hole_eV": {"r²SCAN": -0.57, "LAK": -0.5, "HSE06": -0.63}}], "other_atoms_within_4_Å": {"columns": "the atom (and its neighbours), its distance from the defect in Å, its initial-state shift in r²SCAN, and the change in that from the perfect film, in eV", "rows": ["O 150 (In2Ga) 1.81 -0.06 0.14", "Ga 34 (4 O) 2.35 0.53 0.74", "Zn 61 (4 O) 2.53 0.71 0.56", "Ga 28 (4 O) 2.53 -0.02 0.15", "O 86 (In2Ga) 2.72 -0.08 0.12", "O 135 (GaZn2) 2.88 -0.04 0.11", "O 78 (Ga2Zn) 3.07 0.34 0.14", "Zn 53 (5 O, was 4 O) 3.17 0.30 0.53", "O 121 (GaZn3) 3.24 0.56 0.67", "In 23 (6 O, was 5 O) 3.37 -0.31 -0.14", "O 124 (InGaZn) 3.45 0.59 0.25", "In 17 (5 O) 3.65 0.23 0.13", "O 81 (Ga2Zn2) 3.72 0.95 0.20", "O 76 (GaZn2) 3.73 0.14 0.12", "Ga 45 (4 O) 3.73 -0.10 0.11", "Ga 27 (4 O) 3.86 0.50 0.32", "O 73 (GaZn2) 3.89 0.17 0.53", "O 97 (Ga2Zn) 3.91 0.85 0.21", "Zn 57 (4 O) 3.98 -0.46 0.05", "O 158 (InGaZn) 3.99 0.52 0.10"]}, "initial-state_shifts_in_r²SCAN_of_the_cell's_95_O_other_than_a_hydroxyl's": {"mean_change_from_the_perfect_film_of_the_11_within_4_Å_eV": 0.23, "greatest_eV": {"here": 1.0, "at_the_same_sites_in_the_perfect_film": 0.96}, "number_over_+0.8_eV": {"here": 3, "at_the_same_sites_in_the_perfect_film": 1}}, "rough_addition_to_the_shifts_beside_the_defect_if_it_were_alone,_with_no_background_or_free_carriers,_as_a_point_charge_in_the_film's_calculated_static_permittivity_eV": -0.31, "mean_seconds_for_one_hole_on_16_vCPUs,_with_the_last_two_starting_from_r²SCAN's_orbitals": {"the start in PBEsol": 322, "r²SCAN": 562, "LAK": 610, "HSE06": 2685}, "run_times": ["r²SCAN ground state, with core levels and field gradients, in VASP, 2 runs (168 to 169 atoms): 750 to 786 s each on 16 vCPUs (AMD EPYC).", "single points with a core hole in r²SCAN, then LAK, then HSE06, in VASP, 2 runs (169 atoms): 3,819 to 4,543 s each on 16 vCPUs (AMD EPYC).", "LAK ground state, with core levels and field gradients, in VASP (169 atoms): 975 s on 16 vCPUs (AMD EPYC).", "HSE06 ground state, with core levels and field gradients, in VASP (169 atoms): 4,234 s on 16 vCPUs (AMD EPYC)."]}